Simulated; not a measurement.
{"formula": "Ti2IrPd2PtAl2", "space_group": "P-4m2", "property": "optical response and colour of a metal", "method": {"name": "r²SCAN", "program": "dft", "known_error": "In our tests on 21 metals, its reflectance near 633 nm missed the measured one by 4 percentage points in the median, but by 19 to 28 in copper, TiN and AuAl₂, and in an earlier test by 38 in VN."}, "notes": ["The spectrum is that of independent particles, without local fields or spin–orbit coupling. The free electrons' damping isn't calculated, but taken as 0.1 eV. The transitions between bands are smeared by 0.1 eV, and their lifetimes, which would smooth peaks and dips, are left out.", "A reflectance is a flat surface's at normal incidence, and the colour is that of its mirror reflection in daylight. They and ε are means over polarisations. The film is free-standing and has that mean ε, and the sunlight is AM1.5G. The sphere is far smaller than the wavelength, and a value for a range is a mean over photon energy. The dip is the lowest clear local minimum from 390 to 750 nm, and its place is only rough.", "The lowest plasmon is taken as the first energy at which ε₁ rises through zero with an ε₂ under 2, or under 5 if that zero is sharp. The strongest peak of energy loss can lie far higher. Over 8 eV ε₁ often grazes zero, so the plasmon can be many eV wide, and another zero could have counted. Its energy hasn't been tested against measurement."], "values": {"unscreened_plasma_energy_of_free_electrons_eV": 3.83, "least_unscreened_plasma_energy_over_polarisations_eV": 3.51, "polarisation_of_plasmon_and_onset": "across c", "lowest_plasmon_eV": 16.92, "interband_onset_eV": null, "reflectance_percent": {"450 nm": 40, "550 nm": 41, "633 nm": 40, "650 nm": 42}, "permittivity_at_633_nm": {"ε1": 2.6, "ε2": 11}, "dip_in_reflectance": {"wavelength_nm": 430, "reflectance_percent": 39}, "interband_ε2": {"0.5 eV": 53, "0.75 eV": 44, "1 eV": 32, "1.25 eV": 22, "1.5 eV": 17, "2 eV": 11, "3 eV": 12, "5 eV": 10}, "colour_CIELAB": {"L*": 70, "a*": -1, "b*": 0, "C*": 1}, "sunlight_absorbed_by_an_opaque_piece_percent": 48, "daylight_through_a_10_nm_film_percent": 35, "width_of_hyperbolic_range_eV": 0.0, "absorption_of_a_small_sphere_in_water_um2_per_um3": {"400 to 700 nm": 14, "700 to 1350 nm": 7.2}, "mean_interband_ε2_from_800_to_2500_nm": 32}, "structure": {"cell": {"a": 4.405, "c": 6.107}, "sites": [["Ti", "2g", 0, 0.5, 0.2455], ["Ir", "1a", 0, 0, 0], ["Pd", "1b", 0.5, 0.5, 0], ["Pd", "1d", 0, 0, 0.5], ["Pt", "1c", 0.5, 0.5, 0.5], ["Al", "2g", 0, 0.5, 0.7503]], "relaxed_in": "r²SCAN", "starting_structure": "a calculated one from the Open Quantum Materials Database"}, "ground_state": {"method": "r²SCAN", "program": "dft", "energy_above_hull_meV_per_atom": 38, "magnetic_order": "none"}, "notes_on_the_results": {"notes": ["The free electrons' plasma energy is 3.83 eV (4.0 across c and 3.5 along c). The plasmon is given for light polarised across c, where the crystal conducts best. That polarisation's ε₁ first rises through zero at 1.84 eV, but with an ε₂ of 11 that is too damped to count as a plasmon. The lowest zero that is sharp, or has little loss, is the plasmon at 16.92 eV.", "Up to 8 eV, the mean ε₂ of the transitions between bands has a local peak of 20 at 4.0 eV. For light polarised across c, the ε₂ of the transitions between bands is already over 1 at 0.3 eV, the lowest energy that is looked at, so no onset is given. A clear window, in which it stays under 1 just above the plasmon, is looked for only where the plasmon lies under 5 eV.", "At 633 nm, depending on the polarisation, it reflects 38% across c and 45% along c, a contrast of 7 points.", "Between 0.5 and 5 eV, a small sphere of it in water absorbs with its most prominent peak at 1.88 eV, where its cross-section for each volume is 15 μm² per μm³ and ε is 0.96 + 11i. By 5 eV that cross-section has risen further, to 52. The sphere's plasmon needs ε₁ near −3.5 and a small ε₂.", "From 1.57 eV to 1.72 eV, ε₁ is negative for one polarisation and positive for another, and that is the widest of several such stretches. But to count as hyperbolic it has to be larger in size than ε₂ in both, and no such range is 0.05 eV wide. Within that stretch it comes nearest at 1.64 eV, where ε is −1.9 + 14i across c and 0.39 + 19i along c."]}, "run_times": {"this_property": ["r²SCAN single point with independent-particle optics (8 atoms, 490 k-points, 245-point k-mesh for the optics, 119 bands, k·p interpolation between the k-points): 72 s on 4 vCPUs (AMD EPYC)."]}}